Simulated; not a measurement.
{"formula": "LiSr2Ge3", "space_group": "Fddd", "property": "plasma frequency and Fermi velocity", "method": {"name": "r²SCAN", "program": "The DFT code and BoltzTraP2 26.3.1", "known_error": "In our tests on 28 metals, its plasma frequencies missed the measured ones by 13% in the median and were mostly too high, most of all in the magnets Fe and FeSn, at 1.7 and 2.6 times the measured."}, "notes": ["BoltzTraP2 interpolated the bands from 1109 irreducible k-points. The sums over the Fermi surface are at 300 K, without spin–orbit coupling. The plasma frequency is Drude's, unscreened. All electrons are taken to have one mean free path λ, which isn't calculated. Correlations that make electrons heavier are left out."], "caution": "Some of these results are doubtful; see the notes after them.", "structure": {"origin_choice": 2, "cell": {"a": 8.66, "b": 15.054, "c": 18.381}, "sites": [["Li", "16f", 0.125, 0.2922, 0.125], ["Sr", "16g", 0.125, 0.125, 0.0011], ["Sr", "16g", 0.125, 0.125, 0.5034], ["Ge", "16f", 0.125, 0.4588, 0.125], ["Ge", "32h", 0.1231, 0.292, 0.8776]], "relaxed_in": "r²SCAN", "starting_structure": "a calculated one from the Materials Project"}, "values": {"plasma_frequency_eV": 0.81, "rms_fermi_velocity_1e5_m_per_s": 2.15, "resistivity_times_mean_free_path_1e-16_ohm_m2": 170, "lowest_plasma_frequency_eV": 0.64, "highest_plasma_frequency_eV": 1.03, "resistivity_times_mean_free_path_along_best_axis_1e-16_ohm_m2": 112, "resistivity_times_mean_free_path_along_worst_axis_1e-16_ohm_m2": 251}, "ground_state": {"method": "r²SCAN", "program": "dft", "energy_above_hull_meV_per_atom": 0, "magnetic_order": "none"}, "notes_on_the_results": {"notes": ["The plasma frequency is 1.03 eV along b, 0.70 along a and 0.64 along c, with a root mean square of 0.81. On their own k-mesh, these sums have 0.14 states per eV and atom at the Fermi level.", "The resistivity times λ is 112 × 10⁻¹⁶ Ω m² along b, 209 along a and 251 along c, with a harmonic mean of 170.", "In this method it has few carriers, whose number rests on a slight overlap of the bands, so these figures are only rough.", "The remaining notes are on the crystal's structure and ground state.", "The ground state's bands, in r²SCAN, touch or overlap only slightly, and that functional can close a real gap."]}, "run_times": {"this_property": ["r²SCAN single point with band energies, 7 runs (24 atoms, 96 k-points): from 39 s (bands at 33 k-points) to 4.0 min (bands at 1,109 k-points) on 16 vCPUs (Intel Xeon), summing to 13 min.", "BoltzTraP2, band interpolation and Boltzmann transport, 4 runs (24 atoms, 6 bands): from 2 s (33 irreducible k-points) to 5 s (1,109 irreducible k-points) on 4 vCPUs (AMD EPYC), summing to 14 s.", "Together these used 3.5 vCPU-hours."]}}